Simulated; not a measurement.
{"formula": "Ca2PtIrO6", "space_group": "C2/m", "property": "refractive index and optical absorption", "method": {"name": "r²SCAN by independent particles, moved to HSE06's gap, without excitons, local fields, phonons or spin–orbit coupling", "program": "dft", "known_error": "We have no test on magnets, and in our tests on 54 other crystals with direct gaps over 1.2 eV, it missed the refractive index measured below the gap by 3% on average."}, "notes": ["Spin–orbit coupling, which is left out, may change the gap and this spectrum.", "The onsets share the error of HSE06's gap. In our one test on a magnet of a 4d or 5d metal HSE06's gap was about 2 eV wider than the measured one, and in 44 magnetic insulators of 3d metals it missed by 0.7 eV on average.", "The remaining notes are on the crystal's structure and ground state.", "The magnetic orders were compared without spin–orbit coupling, which is strong on Ir, and can change which is lowest.", "r²SCAN can choose the wrong magnetic order, or give one to a crystal that really has none."], "caution": "Some of these results are doubtful; see the notes after them.", "values": {"refractive_index_at_long_wavelengths": 2.54, "electronic_permittivity": 6.46, "refractive_index_at_589_nm": 2.96, "refractive_index_at_589_nm_by_polarisation": {"at 4° from a": 2.38, "along b": 2.88, "nearly perpendicular to the ab plane": 3.51}, "birefringence_at_long_wavelengths": 0.512, "birefringence_at_589_nm": 1.139, "abbe_number": null, "onset_of_direct_absorption_at_1_per_μm_eV": 1.7, "onset_above_band_gap_eV": 0.19, "onset_of_direct_absorption_at_10_per_μm_eV": 2.31, "direct_absorption_at_589_nm_per_μm": 0.6, "efficiency_of_an_ideal_solar_cell_0.5_μm_thick_by_direct_absorption_percent": 20.1}, "structure": {"cell": {"a": 9.856, "b": 3.161, "c": 7.297, "beta": 90.15}, "sites": [["Ca", "4i", 0.2482, 0, 0.2546], ["Pt", "2a", 0, 0, 0], ["Ir", "2c", 0, 0, 0.5], ["O", "4i", 0.0807, 0, 0.7463], ["O", "4i", 0.3712, 0, 0.9552], ["O", "4i", 0.3744, 0, 0.5511]], "relaxed_in": "r²SCAN", "starting_structure": "a calculated one from the Materials Project"}, "ground_state": {"method": "r²SCAN", "program": "dft", "energy_above_hull_meV_per_atom": 5, "magnetic_order": "antiferromagnetic"}, "notes_on_the_results": {"notes": ["Every transition is moved up by 1.23 eV, which makes the least direct gap 1.55 eV, as in HSE06. The band gap in HSE06 is 1.51 eV, and without phonons nothing is absorbed between the two.", "The transition across r²SCAN's least direct gap is forbidden or nearly so: its Kane energy 2|p|²/m is under 0.01 eV. The first transition at that point whose mean Kane energy is 1 eV or more lies 1.55 eV higher.", "Some polarisation reaches 1 per μm at 1.58 eV, and at 2.39 eV all of them do, a spread of 0.80 eV. The first polarisation lies at 10° from b and the last along a, 85° apart. In between, the strongest absorption falls back to 0.09 per μm, at 1.86 eV.", "Up to 9 eV, the mean ε₂, smoothed by 0.1 eV, has 6 peaks, of which the lowest in energy and the most prominent are 4.0 at 2.4 eV, 4.6 at 3.3 eV, 5.3 at 4.5 eV and 7.0 at 6.0 eV.", "Light of 589 nm lies above the direct gap, so the index there is the real part of a complex one, which we haven't tested and which can change fast with the wavelength. The mean index doesn't rise from 656 nm to 486, where it is 2.78 and 2.27, so it has no Abbe number.", "Sunlight (AM1.5G) offers 28.6 mA/cm² above the band gap of 1.51 eV, of which a film 500 nm thick on a mirror, with no reflection at its front, absorbs 18.2. With only the radiative loss of a perfect absorber with that gap, a film's efficiency would be 20.1%. That is as uncertain as the absorption near the edge.", "The shift exceeds the gap that it corrects, so the strength of the absorption near the edge is uncertain. Where that absorption is strong, the index is uncertain too, even at long wavelengths. In a magnet one shift for all transitions is crude, and those within an ion's own shell, which colour many such crystals, are missing. Its magnetic order, with its orbitals, has less symmetry than the given structure, and so adds to any difference between polarisations. Domains, or warmth, would average that part out. If p, d or f levels of Pt and Ir form a band edge, spin–orbit coupling mixes them, which can brighten a weak or forbidden transition, though not one that parity forbids, and can shrink the spread between polarisations.", "HSE06 can hold up moments and open a false gap in a compound of a 4d or 5d metal that is really a metal, as many ruthenates and molybdates are.", "The remaining notes are on the crystal's structure and ground state.", "The ground state's band edges weren't searched for again with spin–orbit coupling, so its gap with that may be too wide.", "Without a U, the gap in r²SCAN of a compound with moments on an open d shell can be several times too narrow."]}, "run_times": {"this_property": ["HSE06 single point with band energies (40 atoms, 16 k-points, bands at 8 k-points, spin-polarised): 2.0 min on 32 vCPUs (AMD EPYC).", "r²SCAN single point with independent-particle optics (40 atoms, 200 k-points, 367 bands, k·p interpolation between the k-points, spin-polarised): 9.8 min on 16 vCPUs (AMD EPYC).", "r²SCAN single point with independent-particle optics (40 atoms, 200 k-points, 1 k-point for the optics, 125 empty bands, spin-polarised): 7.1 min on 16 vCPUs (AMD EPYC).", "Together these used 5.6 vCPU-hours."]}}